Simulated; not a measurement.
{"formula": "MgZnRhO4", "space_group": "Imma", "property": "electric field gradients and quadrupole couplings", "method": {"name": "r²SCAN", "program": "dft", "known_error": "In our tests on 74 crystals, none a known magnet or with a U, 83 quadrupole couplings lay typically 10% from the measured ones, but small ones can be far off, and in four salts with nearly degenerate d orbitals Fe's Mössbauer splittings were mostly 1.6 to 3 times too large."}, "notes": ["The gradients are for atoms at rest. Vzz is the tensor's principal value of largest size. A coupling is the size of eQVzz/h, for the isotope's tabulated quadrupole moment Q (Stone, IAEA, INDC(NDS)-0833, 2021). A site's number counts its element's sites in the structure's order.", "The gradients are those of the magnetic state, whose order, uneven filling of the orbitals or slight distortion can give a site a gradient or an asymmetry that the structure's symmetry forbids. Where it makes a site's atoms differ, the largest is given. An NQR line leaves out the hyperfine field of that order, which would split it.", "The remaining notes are on the crystal's structure and ground state.", "Without a U, r²SCAN can turn an insulating oxide or halide with moments into a metal.", "r²SCAN can give a metal moments that are too large, or that the real one lacks, and can choose the wrong order."], "caution": "Some of these results are doubtful; see the notes after them.", "structure": {"cell": {"a": 5.886, "b": 6.082, "c": 8.403}, "sites": [["Mg", "4c", 0.25, 0.25, 0.25], ["Zn", "4e", 0, 0.25, 0.6413], ["Rh", "4a", 0, 0, 0], ["O", "8h", 0, 0.0172, 0.2339], ["O", "8i", 0.2278, 0.25, 0.0025]], "relaxed_in": "r²SCAN", "starting_structure": "a calculated one from the Alexandria database"}, "values": {"sites": {"Mg": {"Vzz_1e21_V_per_m2": 0.76, "asymmetry": 0.13, "isotope": "25Mg", "quadrupole_coupling_size_MHz": 3.65, "highest_NQR_line_MHz": 1.09}, "Zn": {"Vzz_1e21_V_per_m2": -2.93, "asymmetry": 0.71, "Vzz_axis": "along b", "isotope": "67Zn", "quadrupole_coupling_size_MHz": 8.65, "highest_NQR_line_MHz": 2.4}, "Rh": {"Vzz_1e21_V_per_m2": -16.3, "asymmetry": 0.89}, "O1": {"Vzz_1e21_V_per_m2": 7.0, "asymmetry": 0.14, "isotope": "17O", "quadrupole_coupling_size_MHz": 4.33, "highest_NQR_line_MHz": 1.29}, "O2": {"Vzz_1e21_V_per_m2": -8.01, "asymmetry": 0.12, "isotope": "17O", "quadrupole_coupling_size_MHz": 4.96, "highest_NQR_line_MHz": 1.48}}}, "ground_state": {"method": "r²SCAN", "program": "dft", "energy_above_hull_meV_per_atom": 15, "magnetic_order": "antiferromagnetic", "kind_of_order_is_decided_in_this_method": false}, "notes_on_the_results": {"notes": ["At Mg, Rh, O1 and O2, a coarser mesh of k-points may change the gradient by up to a quarter, or by 0.04 × 10²¹ V/m² where it is small.", "Where the asymmetry is near 1, Vzz's sign and axis say little.", "The remaining notes are on the crystal's structure and ground state.", "The magnetic order is undecided, since the lowest states are too close to rank with confidence.", "The ground state leaves out spin–orbit coupling, which is strong on Rh, and can change or remove the moments, and with them the order and any gap."]}, "run_times": {"this_property": ["r²SCAN single point with electric field gradients, 2 runs (14 atoms, spin-polarised): 40 s (576 k-points) and 66 s (1,296 k-points) on 16 vCPUs (AMD EPYC)."]}}